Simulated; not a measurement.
{"material": "Ca on diamond(001)", "family": "contacts to diamond", "design": {"semiconductor": "diamond", "face": "(001)", "contact": "Ca", "termination": null}, "name": "Ca on diamond(001)", "semiconductor": "diamond", "semiconductor_face": "(001)", "contact": "Ca", "contact_structure": "fcc", "contact_space_group": "Fm-3m", "spin": "none, so any magnetic order is left out", "terminating_element": null, "segregated_element": null, "method": "Periodic cells of alternating semiconductor and contact, each with two interfaces and its own orientation of the contact, which takes the strain. The learned potential PET-MAD chose each cell's endings and arrangement. Our DFT code then relaxed all but the semiconductor's middle in r²SCAN (PAW, 480 eV). A barrier joins r²SCAN's Fermi level to the bulk's HSE06 band edges through the electrostatic potential in that middle, with spin–orbit coupling in the valence edge. It and the interface energy are means of the cell's two interfaces. The interface energy is against the bulk semiconductor and the strained contact, whose strain energy is the learned potential's, at the chemical potentials given, which are in the middle of any range that is left free, and against the pure element for any added atoms. That with no reservoir has each cell at the potentials that favour it least, of those that the two crystals allow. A relaxation has settled once its forces are under 0.12 eV/Å and the next step promises under 0.03 eV, or once they are under 0.35 eV/Å and two steps have gained under 0.03 eV.", "check_against_measurements": {"summary": "This method failed its comparison with measurements on such contacts. Against published hole barriers of 38 contacts on bare or terminated diamond, it was 0.62 eV off (root mean square), and 0.31 eV too high on average. The difference between two contacts or terminations was 0.66 eV off, which ties with the 0.67 eV of predicting none. Compounds and interface energies are unchecked. That comparison came before terminated faces were made to keep their order, and a rerun of most of those cases was no better. The calculated gap is 5.30 eV, against a measured 5.47 (as quoted by Baumann and Nemanich, Journal of Applied Physics 83, 2072, 1998). So these values are this method's, and aren't known to be a real contact's.", "properties": {}}, "notes": ["with one cell, the barrier is that of the arrangement found, and another search could give a different one", "every interface is clean and at 0 K; the search lets the outer 3 to 4 Å of each crystal mix, which for a reactive metal can take up most or all of the contact, as that may be only 11 Å thick", "the search is short and can miss the lowest arrangement, and the barriers have no image lowering or band bending", "the k-mesh is shifted to leave out the zone's centre, so states at a band's very edge aren't sampled; a negative barrier means that the Fermi level lies in the band, and its size is rough", "VASP supplied the band edges' small steps from the k-mesh to the true extrema, and the spin–orbit shift"], "electron_barrier_eV": 4.02, "hole_barrier_eV": 1.27, "hse06_band_gap_eV": 5.3, "interface_energy_J_per_m2": 3.6, "interface_energy_with_no_reservoir_J_per_m2": 3.6, "values_are": "means over the cells", "cells_without_a_result": 0, "barrier_standard_error_eV": 0.14, "barrier_standard_error_is": "from the 0.14 eV by which such a contact's cells usually scatter", "chemical_potentials_against_the_elements_eV": {"C": 0.0, "Ca": 0.0}, "cells": [{"contact_face": "(100)", "contact_strains_percent": [1.1, 1.1], "area_angstrom2": 31.7, "formula": "C103Ca12", "electron_barrier_eV": 4.02, "hole_barrier_eV": 1.27, "interface_energy_J_per_m2": 3.6, "k_mesh": [6, 6, 1], "largest_force_eV_per_angstrom": 0.245, "relaxation_settled": true, "thickest_mixed_layer_angstrom": 0.0, "contact_atoms": 12, "contact_atoms_over_3.6_angstrom_from_the_semiconductors": 8, "structure_from_the_learned_potential": {"lattice_angstrom": [[2.518, 5.035, 0.0], [-5.035, 2.518, 0.0], [2.934, 0.789, 34.996]], "species": ["Ca", "Ca", "Ca", "Ca", "C", "C", "C", "C", "C", "C", "C", "C", "C", "C", "C", "C", "C", "C", "C", "C", "C", "C", "C", "C", "C", "C", "C", "C", "C", "C", "C", "C", "C", "C", "C", "C", "C", "C", "C", "C", "C", "C", "C", "C", "C", "C", "C", "C", "C", "C", "C", "C", "C", "C", "C", "C", "C", "C", "C", "C", "C", "C", "C", "C", "C", "C", "C", "C", "C", "C", "C", "C", "C", "C", "C", "C", "C", "C", "C", "C", "C", "C", "C", "C", "C", "C", "C", "C", "C", "C", "C", "C", "C", "C", "C", "C", "C", "C", "C", "C", "C", "C", "C", "C", "C", "C", "C", "Ca", "Ca", "Ca", "Ca", "Ca", "Ca", "Ca", "Ca"], "cartesian_positions_angstrom": [[-0.45, 1.251, -13.324], [-1.712, 5.086, -13.311], [-2.795, 2.565, -10.769], [0.721, 3.754, -10.128], [-1.669, 3.8, -8.846], [-0.818, 6.266, -8.809], [-3.288, 3.87, -8.804], [-1.785, 1.199, -8.76], [-3.697, 2.51, -8.048], [-1.344, 2.534, -8.049], [-1.259, 5.032, -8.016], [1.176, 5.119, -7.965], [-3.688, 4.946, -7.948], [-0.008, 0.018, -7.214], [0.008, 2.498, -7.204], [-2.493, 5.129, -7.098], [-0.02, 4.943, -7.092], [-2.517, 2.524, -7.044], [0.001, 1.254, -6.265], [-2.513, 6.332, -6.235], [-0.002, 3.738, -6.233], [-0.014, 6.283, -6.2], [-2.501, 3.79, -6.198], [-1.258, 1.249, -5.344], [1.259, 3.774, -5.345], [-3.776, 3.785, -5.345], [-1.263, 6.304, -5.329], [-1.253, 3.767, -5.329], [1.258, 5.031, -4.453], [1.26, 2.519, -4.452], [-1.258, 2.514, -4.447], [-1.259, 5.036, -4.445], [-3.777, 2.522, -4.448], [0.0, 5.036, -3.561], [-2.518, 2.518, -3.561], [-2.518, 5.036, -3.561], [0.0, 0.0, -3.561], [0.0, 2.518, -3.561], [0.0, 6.294, -2.67], [-2.518, 3.777, -2.67], [-2.518, 6.294, -2.67], [0.0, 1.259, -2.67], [0.0, 3.777, -2.67], [1.259, 3.777, -1.78], [-1.259, 1.259, -1.78], [-1.259, 3.777, -1.78], [-1.259, 6.294, -1.78], [-3.777, 3.777, -1.78], [1.259, 5.036, -0.89], [-1.259, 2.518, -0.89], [-1.259, 5.036, -0.89], [-3.777, 2.518, -0.89], [1.259, 2.518, -0.89], [-2.518, 5.036, 0.0], [0.0, 0.0, 0.0], [0.0, 2.518, 0.0], [0.0, 5.036, 0.0], [-2.518, 2.518, 0.0], [-2.518, 6.294, 0.89], [0.0, 1.259, 0.89], [0.0, 3.777, 0.89], [-2.518, 1.259, 0.89], [-2.518, 3.777, 0.89], [-1.259, 3.777, 1.78], [-1.259, 6.294, 1.78], [-3.777, 3.777, 1.78], [1.259, 3.777, 1.78], [-1.259, 1.259, 1.78], [-1.259, 5.036, 2.67], [-3.777, 2.518, 2.67], [1.259, 2.518, 2.67], [1.259, 5.036, 2.67], [-1.259, 2.518, 2.67], [0.0, 2.518, 3.561], [0.0, 5.036, 3.561], [-2.518, 2.518, 3.561], [-2.518, 5.036, 3.561], [0.0, 0.0, 3.561], [-2.512, 6.294, 4.447], [0.0, 3.777, 4.447], [-2.526, 3.777, 4.448], [0.004, 6.294, 4.452], [-0.005, 1.26, 4.452], [1.27, 3.781, 5.33], [-1.271, 3.772, 5.329], [-1.26, 1.258, 5.345], [-1.248, 6.296, 5.345], [-3.789, 3.775, 5.345], [-1.247, 5.02, 6.199], [1.246, 2.532, 6.198], [-1.296, 2.522, 6.234], [1.294, 5.033, 6.234], [-3.776, 2.519, 6.266], [-2.523, 5.035, 7.041], [0.091, 5.014, 7.096], [-0.094, 2.54, 7.097], [-5.019, 2.522, 7.204], [-2.538, 2.511, 7.211], [0.088, 1.345, 7.949], [-0.085, 6.216, 7.964], [0.006, 3.774, 8.017], [-2.512, 3.857, 8.047], [-2.534, 6.206, 8.052], [-1.199, 5.769, 8.756], [-3.87, 4.263, 8.801], [-1.231, 4.22, 8.805], [1.238, 3.365, 8.847], [-1.26, 0.714, 10.139], [-2.565, 4.756, 10.774], [-0.066, 3.324, 13.33], [-3.783, 2.078, 13.37], [-2.555, 4.592, 16.12], [-1.294, 0.809, 16.136], [-3.817, 2.068, 18.9], [-0.033, 3.332, 18.917]]}, "structure_relaxed_in_r2scan": {"lattice_angstrom": [[2.518, 5.035, 0.0], [-5.035, 2.518, 0.0], [2.946, 0.782, 35.015]], "species": ["Ca", "Ca", "Ca", "Ca", "C", "C", "C", "C", "C", "C", "C", "C", "C", "C", "C", "C", "C", "C", "C", "C", "C", "C", "C", "C", "C", "C", "C", "C", "C", "C", "C", "C", "C", "C", "C", "C", "C", "C", "C", "C", "C", "C", "C", "C", "C", "C", "C", "C", "C", "C", "C", "C", "C", "C", "C", "C", "C", "C", "C", "C", "C", "C", "C", "C", "C", "C", "C", "C", "C", "C", "C", "C", "C", "C", "C", "C", "C", "C", "C", "C", "C", "C", "C", "C", "C", "C", "C", "C", "C", "C", "C", "C", "C", "C", "C", "C", "C", "C", "C", "C", "C", "C", "C", "C", "C", "C", "C", "Ca", "Ca", "Ca", "Ca", "Ca", "Ca", "Ca", "Ca"], "cartesian_positions_angstrom": [[-0.446, 1.255, -13.499], [-1.735, 5.054, -13.47], [-2.846, 2.6, -10.739], [0.627, 3.761, -10.175], [-1.637, 3.808, -8.887], [-0.805, 6.268, -8.783], [-3.331, 3.869, -8.81], [-1.78, 1.208, -8.711], [-3.71, 2.521, -8.057], [-1.328, 2.538, -8.067], [-1.253, 5.029, -8.014], [1.186, 5.108, -7.96], [-3.692, 4.95, -7.949], [-0.002, 0.02, -7.208], [0.004, 2.503, -7.2], [-2.487, 5.114, -7.099], [-0.025, 4.95, -7.084], [-2.518, 2.536, -7.055], [-0.0, 1.26, -6.274], [-2.508, 6.328, -6.237], [-0.005, 3.741, -6.228], [-0.016, 6.286, -6.206], [-2.503, 3.793, -6.202], [-1.26, 1.253, -5.351], [1.262, 3.776, -5.346], [-3.779, 3.788, -5.349], [-1.263, 6.31, -5.33], [-1.253, 3.767, -5.326], [1.258, 5.034, -4.455], [1.26, 2.521, -4.452], [-1.259, 2.51, -4.448], [-1.258, 5.038, -4.447], [-3.776, 2.528, -4.448], [0.0, 5.036, -3.561], [-2.518, 2.518, -3.561], [-2.518, 5.036, -3.561], [0.0, 0.0, -3.561], [0.0, 2.518, -3.561], [0.0, 6.294, -2.67], [-2.518, 3.777, -2.67], [-2.518, 6.294, -2.67], [0.0, 1.259, -2.67], [0.0, 3.777, -2.67], [1.259, 3.777, -1.78], [-1.259, 1.259, -1.78], [-1.259, 3.777, -1.78], [-1.259, 6.294, -1.78], [-3.777, 3.777, -1.78], [1.259, 5.036, -0.89], [-1.259, 2.518, -0.89], [-1.259, 5.036, -0.89], [-3.777, 2.518, -0.89], [1.259, 2.518, -0.89], [-2.518, 5.036, 0.0], [0.0, 0.0, 0.0], [0.0, 2.518, 0.0], [0.0, 5.036, 0.0], [-2.518, 2.518, 0.0], [-2.518, 6.294, 0.89], [0.0, 1.259, 0.89], [0.0, 3.777, 0.89], [-2.518, 1.259, 0.89], [-2.518, 3.777, 0.89], [-1.259, 3.777, 1.78], [-1.259, 6.294, 1.78], [-3.777, 3.777, 1.78], [1.259, 3.777, 1.78], [-1.259, 1.259, 1.78], [-1.259, 5.036, 2.67], [-3.777, 2.518, 2.67], [1.259, 2.518, 2.67], [1.259, 5.036, 2.67], [-1.259, 2.518, 2.67], [0.0, 2.518, 3.561], [0.0, 5.036, 3.561], [-2.518, 2.518, 3.561], [-2.518, 5.036, 3.561], [0.0, 0.0, 3.561], [-2.511, 6.294, 4.448], [-0.004, 3.778, 4.447], [-2.527, 3.777, 4.448], [0.002, 6.294, 4.455], [-0.002, 1.261, 4.453], [1.267, 3.78, 5.326], [-1.275, 3.772, 5.332], [-1.257, 1.263, 5.346], [-1.253, 6.291, 5.35], [-3.786, 3.772, 5.35], [-1.251, 5.018, 6.209], [1.242, 2.532, 6.201], [-1.293, 2.527, 6.239], [1.297, 5.03, 6.226], [-3.779, 2.514, 6.273], [-2.538, 5.031, 7.055], [0.087, 5.008, 7.083], [-0.079, 2.546, 7.1], [-5.02, 2.52, 7.202], [-2.539, 2.511, 7.208], [0.086, 1.342, 7.95], [-0.073, 6.216, 7.962], [0.006, 3.78, 8.015], [-2.519, 3.839, 8.058], [-2.537, 6.221, 8.067], [-1.207, 5.771, 8.716], [-3.867, 4.22, 8.808], [-1.232, 4.223, 8.787], [1.227, 3.394, 8.888], [-1.237, 0.62, 10.169], [-2.602, 4.699, 10.739], [-0.024, 3.303, 13.469], [-3.775, 2.08, 13.482], [-2.54, 4.595, 16.137], [-1.276, 0.806, 16.158], [-3.809, 2.064, 18.848], [-0.019, 3.324, 18.902]]}}], "run_times": ["structure search with the learned potential PET-MAD (115 atoms): 441 s on 16 vCPUs (Intel Xeon).", "r²SCAN relaxation in our DFT code (115 atoms): 60 s on 16 vCPUs (AMD EPYC).", "r²SCAN single point in our DFT code (115 atoms): 218 s on 16 vCPUs (AMD EPYC)."]}